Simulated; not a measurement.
{"formula": "Cs2MgU3O12", "space_group": "R-3m", "property": "orbital make-up of the electronic states", "method": {"name": "r²SCAN, with Löwdin's projections of the states", "program": "our DFT code", "known_error": "In our tests on 61 crystals, our DFT code and VASP agreed within 0.05 eV on a centre and 1 point on a share nine times in ten, but another choice of orbitals often changes a share by 10 to 60% of itself, and typically moves a centre by 0.1 eV, or by 0.3 for an early metal's d and 0.7 for a metal's p."}, "notes": ["Our DFT code projects the states on free atoms' orbitals, made orthogonal by Löwdin's method, and our own script averages over energy, so counts and shares are approximate.", "A shell's centre is the mean energy of the middle 80% of its filled states, over all its element's atoms, and its marks are the means around their 10% and 90% points. Its count includes its share of the bonds, so a formally empty shell has one too.", "What a shell has below the lowest energy that is counted, as in the 2s bands of N, O and F, is left out, so its count can be short.", "Energies are from the Fermi level, and states are counted down to −12 eV, or −17 for Cs 5p. A shell may have gaps between its marks, so its centre is a mean and needn't be a level. Weight in a distant band can pull a mark far out, and the centre too.", "In reality the 5f states of U are much changed by spin–orbit coupling and by correlation, which are left out, so their figures are only a rough guide.", "Densities of states are of both spins, and are converged to about 5%, except beside narrow peaks and in dips. Those at the Fermi level are averaged over about 0.1 eV, so beside a steep edge they take in its tail.", "The empty d shell of Cs isn't projected on, though those of Ca, Sr and Ba are. So the other atoms' figures take in part of that weight, and can read up to about a fifth higher than they would beside one of those three.", "The rest of the states lies in shells that aren't named, such as most elements' outer s, or in no orbital, as between the atoms. Most metals' empty p shells aren't projected on, so their neighbours' counts and shares take in part of that weight.", "The d shell of U is wide enough to take in part of the neighbours' states, so its weight in the filled states and at the Fermi level can be too high.", "These states are calculated without spin–orbit coupling, which would split Cs 5p.", "The remaining notes are on the crystal's structure and ground state.", "The ground state's two gaps alone don't show whether spin–orbit coupling has inverted the bands.", "Without a U, r²SCAN can turn an insulating oxide or halide with moments into a metal.", "r²SCAN can give a metal moments that are too large, or that the real one lacks, and can choose the wrong order."], "caution": "The crystal's structure or ground state is in some doubt; see the notes after the results.", "structure": {"cell": {"a": 7.998, "c": 17.582}, "sites": [["Cs", "6c", 0, 0, 0.3756], ["Mg", "3a", 0, 0, 0], ["U", "9d", 0.5, 0, 0.5], ["O", "18h", 0.1253, 0.8747, 0.9361], ["O", "18h", 0.1278, 0.8722, 0.1915]], "relaxed_in": "r²SCAN", "starting_structure": "a calculated one from the Alexandria database"}, "values": {"filled_shells": {"Cs 5p": {"electrons_per_atom": 5.9, "centre_eV": -6.69, "lower_mark_eV": -6.9, "upper_mark_eV": -6.5}, "U 6d": {"electrons_per_atom": 1.7, "centre_eV": -3.19, "lower_mark_eV": -4.3, "upper_mark_eV": -2.0}, "U 5f": {"electrons_per_atom": 2.5, "centre_eV": -1.88, "lower_mark_eV": -2.9, "upper_mark_eV": -0.4}, "O 2p": {"electrons_per_atom": 4.5, "centre_eV": -2.12, "lower_mark_eV": -3.8, "upper_mark_eV": -0.4}}, "states_at_the_fermi_level_per_eV_per_atom": 0.55, "mean_states_per_eV_per_atom_in_ranges_from_the_fermi_level": {"−1.5 to 0 eV": 0.77, "−0.3 to 0 eV": 0.81, "0 to 0.3 eV": 0.31, "0 to 1.5 eV": 0.072}, "shares_at_the_fermi_level_percent": {"O 2p": 78, "U 5f": 13, "the rest": 9}, "states_at_the_fermi_level_per_eV_per_atom_of_its_element": {"U 6d": 0.014, "U 5f": 0.41, "O 2p": 0.64}}, "ground_state": {"method": "r²SCAN", "program": "our DFT code", "energy_above_hull_meV_per_atom": 99, "magnetic_order": "ferromagnetic", "kind_of_order_is_decided_in_this_method": false}, "notes_on_the_results": {"notes": ["Within 1.5 eV of the Fermi level the density of states, per eV and atom and averaged over about 0.1 eV, is highest (1.06) at −0.30 eV. Within 1.5 eV of the Fermi level it is lowest (0.000) at +1.40 eV.", "The remaining notes are on the crystal's structure and ground state.", "The magnetic order is undecided, since the lowest states are too close to rank with confidence.", "The ground state's Fermi level lies about 0.5 eV below a gap of about 1.8 eV, with 2 holes between them for every 18 atoms.", "The moments vanish in a run with spin–orbit coupling, so the magnetic order that is given may exist only without it."]}, "run_times": {"this_property": ["Our DFT code, r²SCAN single point with density of states, 2 runs (18 atoms, 10×10×10 k-mesh for the density of states, spin-polarised): 75 s (6×6×6 k-mesh) and 3.4 min (9×9×9 k-mesh) on 16 vCPUs (Intel Xeon)."]}}